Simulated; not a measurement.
{"formula": "C14H10O6U", "space_group": "C2/m", "property": "relaxed structure and formation energy", "method": {"name": "r²SCAN+rVV10", "program": "dft", "known_error": "On molecular and organic crystals with hydrogen in our tests, none with a Hubbard U, it put 14 formation energies 0.1 eV per atom below their measured enthalpies, and made volumes 5% too small, on average."}, "notes": ["The values with spin–orbit coupling rest on a further run, with no atom moved. All the others leave it out. With Pa to Cm we haven't tested the coupling's effect on the formation energy, which can differ much between functionals.", "The hull is built from a list of measured and predicted phases of these elements, in the same method. Most of those were relaxed by a learned potential and then loosely by DFT, which in a few left the potential's cell as it was.", "In our tests the cohesive energies of Th to Cm missed by up to 1 eV per atom.", "The formation energy leaves out zero-point energy, which matters with so much hydrogen.", "An organic compound can lie far above the hull and still keep, since its bonds change only over high barriers.", "The groups are judged by their atoms' distances, and leave out bonds to metals.", "A label such as H1 counts that element's sites, in the structure's order.", "Our list of phases has no other structure of this formula, so none was compared.", "Uranium has no stable isotope, so this crystal is radioactive.", "The gap in r²SCAN+rVV10 is typically 20 to 30% too narrow, by our tests.", "With spin–orbit coupling a gap in r²SCAN+rVV10 is usually too narrow, so it needn't be nearer the real one than the gap without."], "caution": "Some of these results are doubtful; see the notes after them.", "values": {"formation_energy_eV_per_atom": -0.612, "energy_above_hull_meV_per_atom": 181, "cohesive_energy_eV_per_atom": 5.59, "band_gap_eV": 1.94, "gap_is_direct": true, "least_direct_gap_eV": 1.94, "density_g_per_cm3": 2.6, "volume_Å3_per_atom": 10.54, "magnetic_order": "none", "formation_energy_with_spin_orbit_eV_per_atom": -0.615, "band_gap_with_spin_orbit_eV": 1.78, "least_direct_gap_with_spin_orbit_eV": 1.78, "covalent_groups_of_non_metals_per_formula_unit": {"C7H5O2": 2}, "dimensions_of_bonding": 1, "is_polar": false, "nearest_neighbours_Å": {"H–C": 1.08, "C–O": 1.27, "C–C": 1.39, "U–O": 1.78}, "neighbours": {"U": "6 O (2 at 1.78 and 4 at 2.30 Å, the nearest two 180° apart) [UO₆ octahedron, uneven bonds]", "H1, H2 and H3": "1 C at 1.08 Å", "C1": "2 O at 1.27 Å (122° apart) and 1 C at 1.48 Å", "C2": "3 C (2 at 1.39 and 1 at 1.48 Å)", "C3, C4 and C5": "1 H at 1.08 Å and 2 C at 1.39 Å (C–C–C 120°)", "O1": "1 U at 1.78 Å", "O2": "1 C at 1.27 Å and 1 U at 2.30 Å"}, "lowest_mixture_of_other_formulas": [{"formula": "C", "share_of_atoms": 0.435}, {"formula": "H2O", "space_group": "R-3", "share_of_atoms": 0.387, "formation_energy_eV_per_atom": -1.067, "structure_is_from": "the Materials Project"}, {"formula": "UO2", "space_group": "Cmce", "share_of_atoms": 0.097, "formation_energy_eV_per_atom": -3.712, "structure_is_from": "our own calculations"}, {"formula": "CH4", "space_group": "I-43m", "share_of_atoms": 0.081, "formation_energy_eV_per_atom": -0.258, "structure_is_from": "the Materials Project"}], "energy_above_that_mixture_meV_per_atom": 181}, "measured": ["Measured at an unlisted temperature: a = 7.633 Å, b = 17.461 Å, c = 5.303 Å and β = 95.69° (Gao et al., Dalton transactions, 2015; COD 7035183). The relaxed volume is 7.1% smaller. In the measured cell, the relaxed fractional coordinates put every atom within 0.23 Å of its measured place.", "Measured: volume 11.34 Å³/atom (296 K, diffraction)."], "structure": {"cell": {"a": 7.046, "b": 17.527, "c": 5.348, "beta": 98.43}, "sites": [["U", "2a", 0, 0, 0], ["H", "4h", 0, 0.431, 0.5], ["H", "8j", 0.1347, 0.2186, 0.8842], ["H", "8j", 0.1372, 0.3608, 0.8844], ["C", "4h", 0, 0.1262, 0.5], ["C", "4h", 0, 0.2105, 0.5], ["C", "4h", 0, 0.3692, 0.5], ["C", "8j", 0.0762, 0.2504, 0.7173], ["C", "8j", 0.0772, 0.3295, 0.7167], ["O", "4i", 0.2492, 0, 0.1166], ["O", "8j", 0.0492, 0.0914, 0.707]], "relaxed_in": "r²SCAN+rVV10", "before_relaxation": {"source": "a measured one from the Crystallography Open Database", "space_group": "C2/m", "cell": {"a": 7.633, "b": 17.461, "c": 5.303, "beta": 95.69}, "sites": [["U", "2a", 0, 0, 0], ["H", "4h", 0, 0.4231, 0.5], ["H", "8j", 0.1294, 0.2246, 0.8458], ["H", "8j", 0.1316, 0.357, 0.8485], ["C", "4h", 0, 0.127, 0.5], ["C", "4h", 0, 0.212, 0.5], ["C", "4h", 0, 0.3698, 0.5], ["C", "8j", 0.0775, 0.2515, 0.7065], ["C", "8j", 0.0788, 0.3305, 0.709], ["O", "4i", 0.2286, 0, 0.0908], ["O", "8j", 0.0413, 0.0924, 0.7033]]}}, "notes_on_the_results": {"notes": ["DFT reaches this structure both by itself and after a learned potential has taken the relaxation's first steps. No distortion of lower symmetry was looked for, except any that an order of spins or orbitals brings, so the crystal may be unstable against one.", "Its volume ends 7% smaller and its cell's a ends 8% shorter than in the measured structure from which it began. The calculation leaves out thermal and zero-point expansion.", "The strongest bonds, judged by their lengths, form chains, and the shortest contact between those is H–H at 2.19 Å. Between atoms other than H it is C–O at 3.30 Å.", "The formation energy is relative to α-U, H₂ molecules, graphite and O₂ molecules.", "No moments survive from a start with parallel spins.", "The band gap is direct, at a point near k = (0.15, 0.03, −0.51). The valence bands are as high at a point near k = (0.22, 0.83, −0.52), to within 0.01 eV. The conduction bands are as low at the zone-boundary point k = (0, 0, 0.5), to within 0.01 eV. Here k is in the reciprocal axes of the conventional cell."]}, "run_times": {"relaxation_and_ground_state": ["The learned potential PET-OMat, first guess at the structure, which DFT may not use (31 atoms): 16 s on 4 vCPUs (AMD EPYC).", "r²SCAN+rVV10 single point, 2 runs (31 atoms, spin-polarised): 24 s (24 k-points) and 25 s (36 k-points) on 16 vCPUs (AMD EPYC).", "r²SCAN+rVV10 single point (31 atoms, 24 k-points): 29 s on 4 vCPUs (AMD EPYC).", "r²SCAN+rVV10 relaxation, 5 runs (31 atoms): from 22 s (32 k-points, 2 steps) to 2.5 min (24 k-points, 22 steps) on 16 vCPUs (AMD EPYC), summing to 5.4 min.", "r²SCAN+rVV10 single point with band energies, 3 runs (31 atoms, 32 k-points): from 11 s (bands at 34 k-points) to 17 s (bands at 55 k-points) on 16 vCPUs (AMD EPYC), summing to 45 s.", "r²SCAN+rVV10+SOC single point with band energies, 2 runs (31 atoms, 24 k-points): 54 s (bands at 13 k-points) and 7.4 min (with a search for the band edges over many further k-points) on 16 vCPUs (AMD EPYC).", "Together these used 4.1 vCPU-hours."]}}